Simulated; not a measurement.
{"subject": "Diffusion of Mg in place of Rh, with one Rh vacancy, along the Σ3 (112)[1-10] symmetric tilt boundary of RhAl (CsCl type)", "series": ["Vacancies, alone or with a guest, diffusing along the Σ3 (112)[1-10] symmetric tilt boundary of RhAl (CsCl type), in which the moving element changes", "Diffusion of Mg in place of Rh, with one Rh vacancy, along grain boundaries of RhAl (CsCl type), in which the boundary changes"], "method": "Plane-wave PAW r²SCAN, at a cutoff of 450 eV, with no spin–orbit coupling, zero-point energy, tunnelling or entropy. The periodic cell has 192 sites and one defect, 9.9 Å from its images. Its size is fixed, as are the atoms at its second boundary, 14.8 Å away. The perfect crystal's cell has 128 sites, and meshes that are about as dense. The perfect crystal's lowest form was also relaxed in r²SCAN in a cell of 432 sites. That changes its lowest energy by -0.14 eV in r²SCAN, and the segregation energies count from there. PBEsol and RPBE take r²SCAN's change. The perfect crystal's barriers are still the smaller cell's. A learned potential proposed the defect's forms and the hops between them, some of several atoms at once, within about 4.5 Å of the boundary. An optimiser of ours then relaxed on r²SCAN's forces the forms that might be lowest, and the forms and saddles of the lowest routes, aiming at 0.03 eV/Å, on 4 k-points and with a Gaussian smearing of 0.25 eV. Those runs had no spin. It passed by those of the host's hops that the potential, corrected by the case's DFT results, put about 0.3 eV or more under their route's top. Hops in which atoms pass from site to site in a ring round the cell, or that take an antisite about half its width from the rest of the defect, were left out. Each relaxed hop was traced from end to end, in steps that move no atom by more than about 1 Å, so a short one may have no points but its ends and its top. No frequencies were calculated. Each energy is a single point on 22 k-points, with a search for lower electronic states, extrapolated from a smearing of 0.15 eV. There the program solves a few k-points and interpolates to the rest, and the search's trials take a coarser mesh. The other methods are such single points on r²SCAN's deciding structures, on 22 k-points, scaled to their own volume of RhAl: PBEsol (360 eV, lengths × 0.9977) and RPBE (360 eV, lengths × 1.0142). Lengths, charges and moments are r²SCAN's. A route is a chain of hops that carries Mg on without end, at least partly along the named direction, and its migration barrier is its highest point over that defect's lowest form. A guest and its vacancy or extra atom travel together, within about half the cell's width, so routes on which they part are left out. Of the host's atoms only Rh was sent from site to site, so forms and routes with antisites weren't sought, though any that turned up count. They could raise or lower the barrier. Each migration barrier counts from the lowest state in its own cell, so where the boundary binds the mover it can have a higher one than the crystal and still carry more.", "known_errors": "In random cases without a gap, a second search, twice as hard and on another potential, changed the easiest direction's value by 0.03 eV on average (2% of the mean value), and by over 0.1 eV in 4 of 32, and the other direction's by 0.02 eV on average (1% of the mean value), and by over 0.1 eV in 3 of 32. In tests, mostly of metals' grain boundaries, a new search in a cell of about twice the area changed the easiest direction's value by 0.15 eV on average (8% of the mean value), and by over 0.1 eV in 7 of 12, and the other direction's by 0.13 eV on average (6% of the mean value), and by over 0.1 eV in 3 of 11. One ordered boundary or interface at 0 K isn't a real one, which is more disordered and has many routes. ", "lab_check": "Too few measurements could be compared to pass or fail our migration barriers in conducting compounds. The mean error of r²SCAN was 1.56 eV for 3 loosely measured activation energies of guests in films of TiN (205% of their size, with all of ours too high). Such measurements disagree widely, and a film may have open gaps between its grains.", "clean_boundary": {"method": "r²SCAN", "crystal": "CsCl type", "sigma": 3, "disorientation_deg": 60.0, "energy_J_m2": 0.646, "excess_volume_A": 0.18, "work_of_separation_J_m2": 3.93, "roomiest_hole_radius_A": 1.9, "roomiest_hole_radius_in_the_bulk_A": 1.67, "repeat_in_coincidence_cells": 1, "found_by": "A search of 1,212 trials on interatomic potentials, ranked by the learned PET-MAD, varied the grains' slide, the boundary's number of atoms and its repeat, at the crystal's composition. r²SCAN relaxed the lowest candidates, and this is the lowest of those that ended soundly, or the simplest that ties with it."}, "doubts": ["Some of these results are doubtful; see the notes after them."], "in_the_perfect_crystal": [{"defect": "Mg in place of Rh, with one Rh vacancy", "searched": {"PET-MAD": {"starts": 20, "forms": 4, "paths": 15}, "r²SCAN": {"forms": 3, "paths": 2}}, "forms": [{"form": "A", "Mg": {"neighbours_A": {"Al": [2.66, 2.66, 2.66, 2.66, 2.66, 2.66, 2.69, 2.69], "Rh": [2.92, 2.92, 2.94, 2.94, 2.99, 2.99]}, "next_atom_beyond_those_A": 4.19, "Voronoi_volume_A3": 14.1, "from_the_nearest_Rh_site_A": 0.05, "Bader_charge_e": 1.59}, "emptiest_Rh_site_before_it_was_emptied": {"neighbours_A": {"Al": [2.58, 2.58, 2.58, 2.58, 2.58, 2.58, 2.58, 2.58], "Rh": [2.98, 2.98, 2.98, 2.98, 2.98, 2.98]}, "next_atom_beyond_those_A": 4.21, "Voronoi_volume_A3": 13.2}, "nearest_atom_to_that_site_now_A": 2.4, "Mg_to_that_A": 4.16, "over_the_lowest_form_eV": {"r²SCAN": 0.0}}, {"form": "B", "Mg": {"neighbours_A": {"Al": [2.64, 2.64, 2.64, 2.68, 2.68, 2.68, 2.72, 2.75], "Rh": [2.89, 2.9, 2.9, 3.01, 3.01, 3.01]}, "next_atom_beyond_those_A": 4.15, "Voronoi_volume_A3": 14.2, "from_the_nearest_Rh_site_A": 0.09, "Bader_charge_e": 1.59}, "emptiest_Rh_site_before_it_was_emptied": {"neighbours_A": {"Al": [2.58, 2.58, 2.58, 2.58, 2.58, 2.58, 2.58, 2.58], "Rh": [2.98, 2.98, 2.98, 2.98, 2.98, 2.98]}, "next_atom_beyond_those_A": 4.21, "Voronoi_volume_A3": 13.2}, "nearest_atom_to_that_site_now_A": 2.32, "Mg_to_that_A": 5.07, "over_the_lowest_form_eV": {"r²SCAN": 0.07}}, {"form": "C", "Mg": {"neighbours_A": {"Al": [2.65, 2.65, 2.65, 2.65, 2.7, 2.7, 2.7, 2.7], "Rh": [2.85, 2.91, 2.91, 2.92, 2.92]}, "next_atom_beyond_those_A": 4.17, "Voronoi_volume_A3": 14.3, "from_the_nearest_Rh_site_A": 0.07, "Bader_charge_e": 1.55}, "emptiest_Rh_site_before_it_was_emptied": {"neighbours_A": {"Al": [2.58, 2.58, 2.58, 2.58, 2.58, 2.58, 2.58, 2.58], "Rh": [2.98, 2.98, 2.98, 2.98, 2.98, 2.98]}, "next_atom_beyond_those_A": 4.21, "Voronoi_volume_A3": 13.2}, "nearest_atom_to_that_site_now_A": 2.49, "Mg_to_that_A": 3.05, "over_the_lowest_form_eV": {"r²SCAN": 0.61}}], "main_hops": [{"hop": 1, "between_forms": ["C", "C"], "atoms_that_move_A": [["Mg", 3.12]], "Mg_at_the_top": {"neighbours_A": {"Al": [2.46, 2.46, 2.46, 2.46]}, "next_atom_beyond_those_A": 3.29, "Voronoi_volume_A3": 18.1, "Bader_charge_e": 1.55}, "top_over_its_two_ends_eV": {"r²SCAN": [2.26, 2.26]}, "top_over_the_lowest_form_eV": {"r²SCAN": 2.87}}, {"hop": 2, "between_forms": ["A", "C"], "atoms_that_move_A": [["Rh", 3.04]], "Rh_at_the_top": {"neighbours_A": {"Al": [2.31, 2.31, 2.35, 2.35]}, "next_atom_beyond_those_A": 3.2, "Voronoi_volume_A3": 17.0, "Bader_charge_e": -1.93}, "top_over_its_two_ends_eV": {"r²SCAN": [3.77, 3.16]}, "top_over_the_lowest_form_eV": {"r²SCAN": 3.77}}], "lowest_route_in_any_direction": {"hops_in_a_repeat": 5, "repeat_A": 2.98, "highest_hop": 2, "migration_barrier_eV": {"r²SCAN": 3.77, "PBEsol": 3.68, "RPBE": 3.29}}}], "at_the_boundary": [{"defect": "Mg in place of Rh, with one Rh vacancy", "searched": {"PET-MAD": {"starts": 76, "forms": 61, "paths": 177}, "r²SCAN": {"forms": 20, "paths": 14, "further_tops_looked_at": 6}}, "forms": [{"form": "A", "Mg": {"height_A": 1.18, "neighbours_A": {"Rh": [2.55, 2.93, 2.93, 2.97, 2.97, 3.03], "Al": [2.7, 2.7, 2.72, 2.72, 2.74, 2.82, 3.0]}, "next_atom_beyond_those_A": 3.54, "Voronoi_volume_A3": 15.3, "from_the_nearest_Rh_site_A": 0.2, "Bader_charge_e": 1.58}, "emptiest_Rh_site_before_it_was_emptied": {"height_A": 1.37, "neighbours_A": {"Al": [2.5, 2.53, 2.53, 2.56, 2.6, 2.66, 2.66], "Rh": [2.75, 2.95, 2.95, 2.97, 3.03, 3.03]}, "next_atom_beyond_those_A": 3.73, "Voronoi_volume_A3": 13.7}, "nearest_atom_to_that_site_now_A": 2.19, "Mg_to_that_A": 5.14, "over_the_lowest_form_eV": {"r²SCAN": 0.0}}, {"form": "B", "Mg": {"height_A": 1.19, "neighbours_A": {"Rh": [2.55, 2.92, 2.96, 2.98, 3.01, 3.01], "Al": [2.65, 2.7, 2.7, 2.71, 2.74, 2.74, 2.76]}, "next_atom_beyond_those_A": 3.58, "Voronoi_volume_A3": 14.8, "from_the_nearest_Rh_site_A": 0.19, "Bader_charge_e": 1.58}, "emptiest_Rh_site_before_it_was_emptied": {"height_A": 1.37, "neighbours_A": {"Al": [2.5, 2.53, 2.53, 2.56, 2.6, 2.66, 2.66], "Rh": [2.75, 2.95, 2.95, 2.97, 3.03, 3.03]}, "next_atom_beyond_those_A": 3.73, "Voronoi_volume_A3": 13.7}, "nearest_atom_to_that_site_now_A": 2.38, "Mg_to_that_A": 4.21, "over_the_lowest_form_eV": {"r²SCAN": 0.17}}, {"form": "C", "Mg": {"height_A": 1.17, "neighbours_A": {"Rh": [2.54, 2.91, 2.91, 2.98, 2.98, 3.05], "Al": [2.66, 2.7, 2.7, 2.73, 2.73, 2.74, 2.76]}, "next_atom_beyond_those_A": 3.54, "Voronoi_volume_A3": 14.7, "from_the_nearest_Rh_site_A": 0.21, "Bader_charge_e": 1.58}, "emptiest_Rh_site_before_it_was_emptied": {"height_A": 1.37, "neighbours_A": {"Al": [2.5, 2.53, 2.53, 2.56, 2.6, 2.66, 2.66], "Rh": [2.75, 2.95, 2.95, 2.97, 3.03, 3.03]}, "next_atom_beyond_those_A": 3.73, "Voronoi_volume_A3": 13.7}, "nearest_atom_to_that_site_now_A": 2.4, "Mg_to_that_A": 5.71, "over_the_lowest_form_eV": {"r²SCAN": 0.28}}, {"form": "D", "Mg": {"height_A": 0.04, "neighbours_A": {"Rh": [2.59, 2.65, 2.65, 2.67, 2.71, 2.82], "Al": [2.72, 2.91, 2.92, 2.96, 3.02, 3.14, 3.22]}, "next_atom_beyond_those_A": 3.97, "Voronoi_volume_A3": 16.1, "from_the_nearest_Rh_site_A": 2.49, "Bader_charge_e": 1.6}, "antisites": ["Al on Rh, 4.2 Å from the empty site", "Mg on Al, 2.7 Å from the empty site"], "element_of_the_empty_site": "Rh", "emptiest_Rh_site_before_it_was_emptied": {"height_A": 1.37, "neighbours_A": {"Al": [2.5, 2.53, 2.53, 2.56, 2.6, 2.66, 2.66], "Rh": [2.75, 2.95, 2.95, 2.97, 3.03, 3.03]}, "next_atom_beyond_those_A": 3.73, "Voronoi_volume_A3": 13.7}, "nearest_atom_to_that_site_now_A": 0.18, "Mg_to_that_A": 2.79, "host_atoms_well_off_their_sites": 1, "over_the_lowest_form_eV": {"r²SCAN": 0.55}}, {"form": "E", "Mg": {"height_A": 0.76, "neighbours_A": {"Al": [2.65, 2.71, 2.71, 2.83, 2.84, 2.84, 3.05, 3.14, 3.44], "Rh": [2.77, 2.77, 3.22, 3.22, 3.39]}, "next_atom_beyond_those_A": 3.83, "Voronoi_volume_A3": 17.5, "from_the_nearest_Rh_site_A": 0.62, "Bader_charge_e": 1.56}, "emptiest_Rh_site_before_it_was_emptied": {"height_A": 1.37, "neighbours_A": {"Al": [2.5, 2.53, 2.53, 2.56, 2.6, 2.66, 2.66], "Rh": [2.75, 2.95, 2.95, 2.97, 3.03, 3.03]}, "next_atom_beyond_those_A": 3.73, "Voronoi_volume_A3": 13.7}, "nearest_atom_to_that_site_now_A": 2.14, "Mg_to_that_A": 2.14, "over_the_lowest_form_eV": {"r²SCAN": 0.62}}, {"form": "F", "Mg": {"height_A": 1.17, "neighbours_A": {"Rh": [2.54, 2.9, 2.91, 2.99, 3.0, 3.04], "Al": [2.66, 2.7, 2.71, 2.73, 2.74, 2.75, 2.76]}, "next_atom_beyond_those_A": 3.59, "Voronoi_volume_A3": 14.8, "from_the_nearest_Rh_site_A": 0.21, "Bader_charge_e": 1.58}, "emptiest_Rh_site_before_it_was_emptied": {"height_A": 2.51, "neighbours_A": {"Al": [2.56, 2.56, 2.57, 2.57, 2.59, 2.59, 2.59, 2.65], "Rh": [2.95, 2.95, 2.98, 2.98, 3.0, 3.05]}, "next_atom_beyond_those_A": 4.19, "Voronoi_volume_A3": 13.3}, "nearest_atom_to_that_site_now_A": 2.44, "Mg_to_that_A": 5.42, "over_the_lowest_form_eV": {"r²SCAN": 0.65}}, {"form": "G", "Mg": {"height_A": 1.29, "neighbours_A": {"Rh": [2.53, 2.61, 2.61, 2.61, 2.7, 2.71], "Al": [2.67, 2.68, 2.92, 2.96, 2.97, 3.02, 3.02]}, "next_atom_beyond_those_A": 3.72, "Voronoi_volume_A3": 14.1, "from_the_nearest_Rh_site_A": 2.5, "Bader_charge_e": 1.59}, "antisites": ["Al on Rh, 5.8 Å from the empty site", "Mg on Al, 3.8 Å from the empty site"], "element_of_the_empty_site": "Rh", "emptiest_Rh_site_before_it_was_emptied": {"height_A": 1.37, "neighbours_A": {"Al": [2.5, 2.53, 2.53, 2.56, 2.6, 2.66, 2.66], "Rh": [2.75, 2.95, 2.95, 2.97, 3.03, 3.03]}, "next_atom_beyond_those_A": 3.73, "Voronoi_volume_A3": 13.7}, "nearest_atom_to_that_site_now_A": 2.4, "Mg_to_that_A": 3.65, "host_atoms_well_off_their_sites": 1, "over_the_lowest_form_eV": {"r²SCAN": 0.78}}, {"form": "H", "Mg": {"height_A": 1.18, "neighbours_A": {"Rh": [2.55, 2.88, 2.94, 2.96, 3.02], "Al": [2.7, 2.71, 2.72, 2.75, 2.75, 2.75, 2.75]}, "next_atom_beyond_those_A": 3.55, "Voronoi_volume_A3": 15.5, "from_the_nearest_Rh_site_A": 0.19, "Bader_charge_e": 1.56}, "emptiest_Rh_site_before_it_was_emptied": {"height_A": 0.0, "neighbours_A": {"Al": [2.57, 2.59, 2.62, 2.62, 2.64, 2.64, 2.64, 2.64], "Rh": [3.03, 3.03, 3.03, 3.03, 3.05, 3.05]}, "next_atom_beyond_those_A": 4.21, "Voronoi_volume_A3": 14.0}, "nearest_atom_to_that_site_now_A": 2.55, "Mg_to_that_A": 2.94, "over_the_lowest_form_eV": {"r²SCAN": 1.33}}], "main_hops": [{"hop": 1, "between_forms": ["D", "B"], "atoms_that_move_A": [["Al", 2.44], ["Mg", 2.4]], "Mg_at_the_top": {"height_A": 0.72, "neighbours_A": {"Rh": [2.42, 2.64, 2.67], "Al": [2.66, 2.68, 2.84, 3.0, 3.01, 3.03, 3.06]}, "next_atom_beyond_those_A": 3.38, "Voronoi_volume_A3": 17.0, "Bader_charge_e": 1.57}, "top_over_its_two_ends_eV": {"r²SCAN": [0.93, 1.31]}, "top_over_the_lowest_form_eV": {"r²SCAN": 1.48}}, {"hop": 2, "between_forms": ["H", "E"], "atoms_that_move_A": [["Rh", 3.09]], "Rh_at_the_top": {"height_A": 0.66, "neighbours_A": {"Al": [2.33, 2.36, 2.46, 2.65], "Mg": [2.46]}, "next_atom_beyond_those_A": 3.26, "Voronoi_volume_A3": 17.3, "Bader_charge_e": -2.23}, "top_over_its_two_ends_eV": {"r²SCAN": [2.14, 2.85]}, "top_over_the_lowest_form_eV": {"r²SCAN": 3.46}}, {"hop": 3, "between_forms": ["G", "C"], "atoms_that_move_A": [["Mg", 3.54], ["Al", 2.49]], "Mg_at_the_top": {"height_A": 0.09, "neighbours_A": {"Rh": [2.32], "Al": [2.35, 2.52, 2.52]}, "next_atom_beyond_those_A": 2.88, "Voronoi_volume_A3": 16.7, "Bader_charge_e": 1.53}, "top_over_its_two_ends_eV": {"r²SCAN": [3.02, 3.52]}, "top_over_the_lowest_form_eV": {"r²SCAN": 3.81}}, {"hop": 4, "between_forms": ["F", "H"], "atoms_that_move_A": [["Rh", 3.08]], "Rh_at_the_top": {"height_A": 1.25, "neighbours_A": {"Al": [2.35, 2.36, 2.36, 2.36]}, "next_atom_beyond_those_A": 3.23, "Voronoi_volume_A3": 17.6, "Bader_charge_e": -1.88}, "top_over_its_two_ends_eV": {"r²SCAN": [3.38, 2.7]}, "top_over_the_lowest_form_eV": {"r²SCAN": 4.03}}], "lowest_route_along_[1-10]": {"hops_in_a_repeat": 7, "repeat_A": {"[1-10]": 4.21, "[11-1]": 0.0}, "highest_hop": 2, "migration_barrier_eV": {"r²SCAN": 3.46, "PBEsol": 3.37, "RPBE": 3.03}}, "lowest_route_along_[11-1]": {"hops_in_a_repeat": 13, "repeat_A": {"[1-10]": 0.0, "[11-1]": 5.16}, "highest_hop": 4, "migration_barrier_eV": {"r²SCAN": 4.03, "PBEsol": 3.95, "RPBE": 3.53}}}], "result": {"in the perfect crystal": {"migration_barrier_eV": {"r²SCAN": 3.77, "PBEsol": 3.68, "RPBE": 3.29}}, "along [1-10]": {"migration_barrier_eV": {"r²SCAN": 3.46, "PBEsol": 3.37, "RPBE": 3.03}}, "along [11-1]": {"migration_barrier_eV": {"r²SCAN": 4.03, "PBEsol": 3.95, "RPBE": 3.53}}, "segregation_energy_eV_negative_if_bound": {"r²SCAN": -1.28, "PBEsol": -1.21, "RPBE": -1.13}, "easiest_top_over_the_lowest_state_in_the_perfect_crystal_eV": {"r²SCAN": 2.18, "PBEsol": 2.17, "RPBE": 1.89}, "easiest_direction_less_the_perfect_crystal_eV": {"r²SCAN": -0.3, "PBEsol": -0.3, "RPBE": -0.26}, "agreement": "The methods agree on the sign. In r²SCAN, PBEsol and RPBE the migration barrier is lower along the boundary. They span 0.04 eV, or 13% of the largest.", "with_the_segregation_energy_counted": {"about": "That difference plus the segregation energy is the change in the activation energy of the flux that this defect carries, while it's dilute and in equilibrium with the perfect crystal. A strongly bound one soon fills its sites, and then gains less. Another defect may carry more.", "easiest_direction_less_the_perfect_crystal_eV": {"r²SCAN": -1.59, "PBEsol": -1.51, "RPBE": -1.4}, "agreement": "The methods agree on the sign. In r²SCAN, PBEsol and RPBE that flux has a lower activation energy along the boundary. They span 0.19 eV, or 12% of the largest."}, "log10_rates": {"about": "The common logarithm of (kT/h) exp(−E/kT), per second, with that migration barrier as E. The prefactor is assumed, and entropies and correlation are left out, so it may be off by a few powers of ten. It's for a defect that is already there.", "at_100_C": {"easiest direction": {"r²SCAN": -33.8, "PBEsol": -32.6, "RPBE": -28.0, "spread": 5.8}, "perfect crystal": {"r²SCAN": -38.0, "PBEsol": -36.8, "RPBE": -31.5, "spread": 6.5}}, "at_400_C": {"easiest direction": {"r²SCAN": -12.8, "PBEsol": -12.1, "RPBE": -9.5, "spread": 3.3}, "perfect crystal": {"r²SCAN": -15.1, "PBEsol": -14.4, "RPBE": -11.5, "spread": 3.6}}}}, "structures": {"of": "Mg in place of Rh, with one Rh vacancy, at the boundary, relaxed in r²SCAN", "cell_A": [[8.4246, 5.159, 0.0], [-8.4246, 5.159, 0.0], [0.0, 0.0, 29.5467]], "boundary_at_z_A": 14.77, "symbols": "Al Al Al Al Al Al Al Al Al Al Al Al Rh Rh Rh Rh Rh Rh Rh Rh Rh Rh Rh Rh Al Al Al Al Al Al Al Al Al Al Al Al Al Al Al Al Al Al Al Al Al Al Al Al Al Al Al Al Al Al Al Al Al Al Al Al Al Al Al Al Al Al Al Al Al Al Al Al Al Al Al Al Al Al Al Al Al Al Al Al Al Al Al Al Al Al Al Al Al Al Al Al Al Al Al Al Al Al Al Al Al Al Al Al Rh Rh Rh Rh Rh Rh Rh Rh Rh Rh Rh Rh Rh Rh Rh Rh Rh Rh Rh Rh Rh Rh Rh Rh Rh Rh Rh Rh Rh Rh Rh Rh Rh Rh Rh Rh Rh Rh Rh Rh Rh Rh Rh Rh Rh Rh Rh Rh Rh Rh Rh Rh Rh Rh Rh Rh Rh Rh Rh Rh Rh Rh Rh Rh Rh Rh Rh Rh Rh Rh Rh Rh Rh Rh Rh Rh Rh Rh Rh Rh Rh Rh Mg", "lowest_form_A": [[-2.11, 5.2, 0.0], [-4.21, 6.93, 1.34], [-4.21, 6.93, 28.21], [2.11, 0.04, 0.0], [0.0, 1.77, 1.34], [0.0, 1.77, 28.21], [2.11, 5.2, 0.0], [0.0, 6.93, 1.34], [0.0, 6.93, 28.21], [6.32, 5.2, 0.0], [4.21, 6.93, 1.34], [4.21, 6.93, 28.21], [-2.11, 7.79, 0.0], [-4.21, 9.49, 1.37], [-4.21, 9.49, 28.17], [2.11, 2.63, 0.0], [0.0, 4.33, 1.37], [0.0, 4.33, 28.17], [2.11, 7.79, 0.0], [0.0, 9.49, 1.37], [0.0, 9.49, 28.17], [6.32, 7.79, 0.0], [4.21, 9.49, 1.37], [4.21, 9.49, 28.17], [-2.1, 8.62, 2.48], [-4.21, 5.17, 3.73], [-2.1, 6.88, 4.95], [-4.21, 8.6, 6.18], [-2.1, 5.15, 7.39], [-4.21, 6.87, 8.62], [-2.1, 8.57, 9.84], [-4.2, 10.32, 11.12], [-2.02, 6.87, 12.25], [-4.2, 8.83, 13.45], [-2.08, 10.3, 14.75], [-4.2, 8.53, 16.09], [-2.11, 6.88, 17.24], [-4.21, 10.34, 18.45], [-2.1, 8.61, 19.71], [-4.21, 6.89, 20.94], [-2.1, 5.18, 22.16], [-4.21, 8.62, 23.36], [-2.1, 6.9, 24.6], [-4.21, 5.18, 25.82], [-2.11, 8.62, 27.06], [2.11, 3.46, 2.48], [0.0, 0.01, 3.73], [2.11, 1.72, 4.95], [0.0, 3.43, 6.18], [2.11, -0.01, 7.39], [-0.0, 1.69, 8.6], [2.12, 3.41, 9.84], [-0.01, 5.1, 11.05], [2.04, 1.71, 12.25], [-0.01, 3.38, 13.41], [2.1, 5.14, 14.75], [0.03, 3.42, 16.11], [2.12, 1.72, 17.24], [0.01, 5.16, 18.5], [2.11, 3.45, 19.71], [0.0, 1.73, 20.94], [2.11, 0.02, 22.16], [0.0, 3.46, 23.37], [2.11, 1.74, 24.6], [0.0, 0.02, 25.82], [2.11, 3.46, 27.06], [2.11, 8.62, 2.48], [0.0, 5.17, 3.73], [2.11, 6.88, 4.95], [0.0, 8.59, 6.18], [2.11, 5.14, 7.4], [0.01, 6.85, 8.6], [2.13, 8.57, 9.84], [0.02, 10.26, 11.05], [2.14, 6.82, 12.31], [0.02, 8.54, 13.41], [1.98, 10.26, 14.84], [-0.02, 8.58, 16.11], [2.14, 6.88, 17.23], [0.0, 10.32, 18.5], [2.11, 8.61, 19.72], [0.01, 6.89, 20.94], [2.11, 5.18, 22.15], [0.0, 8.62, 23.37], [2.11, 6.89, 24.6], [0.0, 5.18, 25.82], [2.11, 8.62, 27.06], [6.32, 8.62, 2.48], [4.21, 5.17, 3.73], [6.32, 6.88, 4.95], [4.22, 8.59, 6.17], [6.32, 5.14, 7.4], [4.22, 6.85, 8.61], [6.31, 8.58, 9.84], [4.22, 10.28, 11.01], [6.3, 6.81, 12.31], [4.22, 8.18, 13.47], [6.46, 10.26, 14.84], [4.22, 8.56, 16.08], [6.3, 6.88, 17.23], [4.22, 10.32, 18.5], [6.33, 8.61, 19.72], [4.22, 6.89, 20.94], [6.32, 5.18, 22.15], [4.22, 8.62, 23.37], [6.32, 6.89, 24.6], [4.21, 5.18, 25.82], [6.32, 8.62, 27.06], [-2.1, 6.05, 2.51], [-4.21, 7.75, 3.78], [-2.1, 9.46, 4.96], [-4.21, 6.01, 6.18], [-2.1, 7.72, 7.4], [-4.21, 9.44, 8.61], [-2.11, 5.99, 9.82], [-4.2, 7.7, 11.08], [-2.09, 9.4, 12.25], [-2.1, 7.7, 14.75], [-4.2, 5.96, 16.14], [-2.11, 9.45, 17.27], [-4.21, 7.76, 18.54], [-2.1, 6.03, 19.73], [-4.21, 9.48, 20.94], [-2.1, 7.76, 22.15], [-4.21, 6.03, 23.37], [-2.1, 9.48, 24.59], [-4.21, 7.76, 25.77], [-2.1, 6.06, 27.04], [2.11, 0.89, 2.51], [0.0, 2.58, 3.78], [2.11, 4.3, 4.96], [0.0, 0.85, 6.18], [2.11, 2.56, 7.4], [0.0, 4.28, 8.6], [2.12, 0.83, 9.82], [-0.02, 2.54, 10.98], [2.1, 4.25, 12.25], [-0.0, 0.82, 13.39], [2.12, 2.54, 14.75], [-0.01, 0.88, 16.17], [2.12, 4.29, 17.27], [0.01, 2.59, 18.55], [2.11, 0.87, 19.73], [0.01, 4.32, 20.94], [2.11, 2.6, 22.16], [0.0, 0.87, 23.37], [2.11, 4.32, 24.59], [0.0, 2.6, 25.77], [2.11, 0.9, 27.04], [2.11, 6.05, 2.51], [0.0, 7.74, 3.78], [2.11, 9.46, 4.96], [0.0, 6.01, 6.18], [2.11, 7.72, 7.39], [0.01, 9.44, 8.6], [2.13, 5.98, 9.83], [0.04, 7.7, 10.98], [2.18, 9.43, 12.31], [0.02, 5.98, 13.39], [2.07, 7.71, 14.78], [0.02, 6.03, 16.16], [2.11, 9.44, 17.3], [0.0, 7.75, 18.55], [2.12, 6.03, 19.72], [0.0, 9.48, 20.94], [2.11, 7.76, 22.16], [0.0, 6.03, 23.37], [2.11, 9.48, 24.59], [0.0, 7.76, 25.77], [2.11, 6.06, 27.04], [6.32, 6.05, 2.51], [4.21, 7.74, 3.77], [6.32, 9.46, 4.96], [4.22, 6.01, 6.18], [6.32, 7.72, 7.39], [4.22, 9.44, 8.58], [6.31, 5.98, 9.83], [4.22, 7.71, 11.02], [6.26, 9.43, 12.31], [6.38, 7.7, 14.78], [4.22, 5.96, 16.02], [6.33, 9.44, 17.3], [4.22, 7.75, 18.53], [6.32, 6.03, 19.72], [4.22, 9.48, 20.95], [6.32, 7.76, 22.16], [4.22, 6.03, 23.36], [6.32, 9.48, 24.59], [4.21, 7.76, 25.77], [6.32, 6.06, 27.04], [-4.2, 6.02, 13.59]], "top_of_the_easiest_route_A": [[-2.11, 5.2, 0.0], [-4.21, 6.93, 1.34], [-4.21, 6.93, 28.21], [2.11, 0.04, 0.0], [0.0, 1.77, 1.34], [0.0, 1.77, 28.21], [2.11, 5.2, 0.0], [0.0, 6.93, 1.34], [0.0, 6.93, 28.21], [6.32, 5.2, 0.0], [4.21, 6.93, 1.34], [4.21, 6.93, 28.21], [-2.11, 7.79, 0.0], [-4.21, 9.49, 1.37], [-4.21, 9.49, 28.17], [2.11, 2.63, 0.0], [0.0, 4.33, 1.37], [0.0, 4.33, 28.17], [2.11, 7.79, 0.0], [0.0, 9.49, 1.37], [0.0, 9.49, 28.17], [6.32, 7.79, 0.0], [4.21, 9.49, 1.37], [4.21, 9.49, 28.17], [-2.1, 8.61, 2.48], [-4.2, 5.16, 3.72], [-2.1, 6.87, 4.94], [-4.2, 8.58, 6.17], [-2.09, 5.13, 7.38], [-4.18, 6.84, 8.6], [-2.09, 8.55, 9.83], [-4.17, 10.23, 11.03], [-2.04, 6.85, 12.35], [-4.14, 8.49, 13.48], [-2.11, 10.23, 14.78], [-4.37, 8.83, 16.16], [-2.03, 6.91, 17.48], [-4.23, 10.38, 18.52], [-2.13, 8.64, 19.74], [-4.23, 6.92, 20.94], [-2.12, 5.18, 22.19], [-4.22, 8.64, 23.38], [-2.11, 6.91, 24.61], [-4.22, 5.19, 25.82], [-2.11, 8.63, 27.07], [2.11, 3.45, 2.48], [0.01, 0.0, 3.72], [2.12, 1.71, 4.94], [0.02, 3.42, 6.17], [2.12, -0.03, 7.38], [0.02, 1.68, 8.58], [2.14, 3.39, 9.83], [0.03, 5.08, 11.03], [2.04, 1.69, 12.24], [0.03, 3.34, 13.41], [2.05, 5.15, 14.77], [0.01, 3.4, 16.12], [2.19, 1.7, 17.18], [-0.03, 5.18, 18.53], [2.1, 3.47, 19.73], [-0.0, 1.75, 20.95], [2.1, 0.04, 22.16], [-0.01, 3.47, 23.38], [2.1, 1.75, 24.61], [-0.0, 0.03, 25.82], [2.1, 3.47, 27.07], [2.11, 8.61, 2.48], [0.01, 5.16, 3.72], [2.12, 6.87, 4.94], [0.01, 8.58, 6.17], [2.12, 5.13, 7.38], [0.02, 6.83, 8.59], [2.12, 8.55, 9.83], [0.03, 10.25, 11.03], [2.15, 6.8, 12.28], [0.05, 8.49, 13.38], [1.86, 10.24, 14.87], [-0.02, 8.57, 16.18], [2.08, 6.9, 17.27], [-0.03, 10.34, 18.53], [2.11, 8.64, 19.75], [-0.01, 6.9, 20.98], [2.1, 5.19, 22.17], [-0.01, 8.64, 23.38], [2.1, 6.91, 24.61], [-0.0, 5.19, 25.83], [2.1, 8.63, 27.07], [6.32, 8.61, 2.48], [4.22, 5.16, 3.72], [6.33, 6.87, 4.93], [4.23, 8.58, 6.16], [6.34, 5.13, 7.37], [4.23, 6.83, 8.58], [6.34, 8.55, 9.81], [4.24, 10.23, 10.96], [6.33, 6.8, 12.27], [4.23, 8.26, 13.43], [6.58, 10.18, 14.72], [4.19, 8.7, 16.11], [6.29, 6.91, 17.28], [4.2, 10.39, 18.42], [6.31, 8.63, 19.71], [4.2, 6.92, 20.96], [6.31, 5.2, 22.18], [4.21, 8.64, 23.38], [6.31, 6.91, 24.61], [4.21, 5.19, 25.82], [6.32, 8.63, 27.07], [-2.1, 6.05, 2.51], [-4.2, 7.74, 3.77], [-2.1, 9.45, 4.95], [-4.2, 6.0, 6.17], [-2.09, 7.71, 7.38], [-4.19, 9.42, 8.59], [-2.08, 5.96, 9.81], [-4.17, 7.63, 11.06], [-2.06, 9.36, 12.25], [-3.2, 6.95, 15.43], [-2.14, 9.46, 17.27], [-4.23, 7.78, 18.52], [-2.14, 6.03, 19.78], [-4.22, 9.51, 20.96], [-2.12, 7.77, 22.18], [-4.22, 6.05, 23.38], [-2.11, 9.49, 24.6], [-4.22, 7.77, 25.78], [-2.11, 6.06, 27.04], [2.11, 0.89, 2.51], [0.01, 2.58, 3.77], [2.12, 4.29, 4.95], [0.02, 0.84, 6.17], [2.13, 2.55, 7.38], [0.02, 4.26, 8.59], [2.14, 0.81, 9.81], [0.01, 2.52, 10.97], [2.16, 4.19, 12.24], [-0.02, 0.78, 13.39], [2.11, 2.49, 14.75], [-0.04, 0.86, 16.19], [2.04, 4.32, 17.32], [-0.01, 2.61, 18.56], [2.11, 0.89, 19.72], [-0.01, 4.33, 20.96], [2.1, 2.61, 22.16], [-0.0, 0.89, 23.38], [2.1, 4.33, 24.6], [-0.0, 2.6, 25.78], [2.1, 0.9, 27.04], [2.11, 6.04, 2.51], [0.01, 7.74, 3.77], [2.12, 9.45, 4.95], [0.01, 6.0, 6.17], [2.12, 7.71, 7.38], [0.02, 9.43, 8.59], [2.13, 5.97, 9.81], [0.03, 7.68, 10.98], [2.2, 9.43, 12.28], [0.07, 5.95, 13.33], [2.1, 7.75, 14.79], [-0.05, 6.07, 16.18], [2.08, 9.46, 17.33], [-0.0, 7.77, 18.61], [2.1, 6.05, 19.75], [-0.01, 9.5, 20.97], [2.1, 7.77, 22.18], [-0.01, 6.05, 23.38], [2.1, 9.49, 24.6], [-0.0, 7.76, 25.78], [2.1, 6.06, 27.04], [6.32, 6.04, 2.51], [4.22, 7.74, 3.77], [6.33, 9.45, 4.95], [4.22, 5.99, 6.16], [6.34, 7.71, 7.36], [4.23, 9.41, 8.57], [6.34, 5.98, 9.78], [4.24, 7.67, 10.98], [6.29, 9.4, 12.26], [4.25, 5.83, 13.4], [6.33, 7.68, 14.78], [4.18, 6.12, 16.17], [6.29, 9.5, 17.25], [4.2, 7.81, 18.55], [6.3, 6.06, 19.75], [4.2, 9.5, 20.96], [6.31, 7.77, 22.17], [4.2, 6.05, 23.38], [6.31, 9.49, 24.6], [4.21, 7.77, 25.78], [6.32, 6.06, 27.04], [-4.29, 5.78, 13.55]]}, "notes_on_the_results": {"doubts": ["For Mg in place of Rh, with one Rh vacancy, at the boundary: its route along [1-10] passes a form with an atom on another element's site, and such routes weren't sought systematically.", "For Mg in place of Rh, with one Rh vacancy, at the boundary: its route along [11-1] passes a form with an atom on another element's site, and such routes weren't sought systematically."]}, "run_times": ["search for forms and paths on the learned potential PET-MAD, 2 runs (191 atoms): 33 to 1,753 s each on 16 vCPUs (AMD EPYC, AMD EPYC 9755).", "r²SCAN relaxations of forms, paths and saddles in the DFT code, 11 runs (191 atoms): 13 to 111 s each on one H100.", "force constants on the learned potential PET-MAD, from which DFT's optimiser starts, 9 runs (191 atoms): 62 to 407 s each on 8 vCPUs (AMD EPYC, AMD EPYC 9755, Intel Xeon).", "search for forms and paths on the learned potential PET-MAD, 11 runs (127 to 191 atoms): 1 to 189 s each on 8 vCPUs (AMD EPYC, AMD EPYC 9755, Intel Xeon).", "r²SCAN single point, with a search for lower electronic states, in the DFT code, 20 runs (127 to 432 atoms): 30 to 136 s each on one H100.", "PBEsol stresses of the perfect crystal, for its lattice, in the DFT code (2 atoms): 10 s on 16 vCPUs (AMD EPYC).", "PBEsol single point, with a search for lower electronic states, in the DFT code, 5 runs (127 to 191 atoms): 18 to 31 s each on one H100.", "RPBE stresses of the perfect crystal, for its lattice, in the DFT code (2 atoms): 8 s on 16 vCPUs (AMD EPYC).", "RPBE single point, with a search for lower electronic states, in the DFT code, 5 runs (127 to 191 atoms): 22 to 31 s each on one H100.", "r²SCAN single point, with a search for lower electronic states, in the DFT code, 2 runs (128 to 192 atoms): 207 to 923 s each on 16 vCPUs (AMD EPYC).", "PBEsol single point, with a search for lower electronic states, in the DFT code, 2 runs (128 to 192 atoms): 87 to 437 s each on 16 vCPUs (AMD EPYC).", "RPBE single point, with a search for lower electronic states, in the DFT code, 2 runs (128 to 192 atoms): 80 to 378 s each on 16 vCPUs (AMD EPYC).", "r²SCAN relaxations of forms, paths and saddles in the DFT code, 5 runs (127 atoms): 237 to 539 s each on 8 vCPUs (AMD EPYC 9755).", "r²SCAN relaxation (127 atoms): 137 s on 8 vCPUs (AMD EPYC 9755).", "r²SCAN relaxation (431 atoms): 17 s on one H100."]}